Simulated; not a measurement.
{"formula": "Y2IrZnC", "space_group": "P4/mmm", "property": "relaxed structure and formation energy", "method": {"name": "r²SCAN", "program": "dft", "known_error": "On alloys and other crystals with few anions or none in our tests, it missed measured formation enthalpies by 0.05 eV per atom and volumes by 1.5% on average. Its competing phases and elements may have used any of our builds. Put on one zero, their energies agreed within 0.13 meV per atom in nine of ten, but about one magnetic run in fifty ended in another state."}, "notes": ["A learned potential took the relaxation's first steps, and DFT finished it. No distortion of lower symmetry was looked for, except any that an order of spins or orbitals brings, so the crystal may be unstable against one.", "The values with spin–orbit coupling rest on a further run, with no atom moved. All the others leave it out.", "The hull is built from a list of measured and predicted phases of these elements, in the same method. Most of those were relaxed by a learned potential and then loosely by DFT, which in a few left the potential's cell as it was.", "In our tests the cohesive energies of 22 transition metals missed by 0.4 eV per atom on average, and a compound carries its elements' errors in proportion.", "The states at the Fermi level are averaged over about 0.1 eV.", "Our list of phases has no other structure of this formula, so none was compared."], "values": {"formation_energy_eV_per_atom": -0.592, "energy_above_hull_meV_per_atom": 63, "cohesive_energy_eV_per_atom": 5.48, "band_gap_eV": 0.0, "states_at_fermi_level_per_eV_per_atom": 0.55, "unenhanced_sommerfeld_coefficient_mJ_per_K2_per_mol_of_atoms": 1.29, "density_g_per_cm3": 7.77, "volume_Å3_per_atom": 19.12, "magnetic_order": "none", "formation_energy_with_spin_orbit_eV_per_atom": -0.592, "band_gap_with_spin_orbit_eV": 0.0, "states_at_fermi_level_with_spin_orbit_per_eV_per_atom": 0.55, "dimensions_of_bonding": 3, "is_polar": false, "nearest_neighbours_Å": {"Ir–C": 1.92, "Y–C": 2.49, "Y–Zn": 3.15}, "neighbours": {"Y": "2 C at 2.49 Å (180° apart), 4 Ir at 3.15 Å, 4 Zn at 3.15 Å and 4 Y at 3.53 Å", "Ir": "2 C at 1.92 Å (180° apart), 8 Y at 3.15 Å and 4 Zn at 3.53 Å", "Zn": "8 Y at 3.15 Å and 4 Ir at 3.53 Å", "C": "2 Ir at 1.92 Å (180° apart) and 4 Y at 2.49 Å [CIr₂Y₄ octahedron]"}, "shortest_distances_of_other_pairs_Å": {"Ir–Ir": 3.84, "Zn–Zn": 3.84}, "lowest_mixture_of_other_formulas": [{"formula": "Y2Ir2Zn", "space_group": "Immm", "share_of_atoms": 0.5, "formation_energy_eV_per_atom": -0.843, "structure_is_from": "OQMD"}, {"formula": "Y3C4", "space_group": "P4/mnc", "share_of_atoms": 0.35, "formation_energy_eV_per_atom": -0.475, "structure_is_from": "the Materials Project"}, {"formula": "YZn2", "space_group": "Imma", "share_of_atoms": 0.15, "formation_energy_eV_per_atom": -0.453, "structure_is_by_analogy": true}], "energy_above_that_mixture_meV_per_atom": 63}, "structure": {"cell": {"a": 4.99, "c": 3.84}, "sites": [["Y", "2e", 0, 0.5, 0.5], ["Ir", "1a", 0, 0, 0], ["Zn", "1c", 0.5, 0.5, 0], ["C", "1b", 0, 0, 0.5]], "relaxed_in": "r²SCAN", "before_relaxation": {"source": "a calculated one from the Alexandria database", "space_group": "P4/mmm", "cell": {"a": 5.011, "c": 3.872}, "sites": [["Y", "2e", 0, 0.5, 0.5], ["Ir", "1a", 0, 0, 0], ["Zn", "1c", 0.5, 0.5, 0], ["C", "1b", 0, 0, 0.5]]}}, "notes_on_the_results": {"notes": ["The formation energy is relative to hcp Y (ferromagnetic in r²SCAN, unlike the real metal; the moments lower that metal by about 40 meV per Y atom), fcc Ir, hcp Zn and graphite.", "No lower state came from starting with parallel spins."]}, "run_times": {"relaxation_and_ground_state": ["The learned potential PET-MAD, first guess at the structure, which DFT may not use (5 atoms): 12 s on 4 vCPUs (AMD EPYC).", "r²SCAN single point, 5 runs (5 atoms): from 6 s (320 k-points, light settings) to 12 s (320 k-points, spin-polarised, light settings) on 4 vCPUs (AMD EPYC), summing to 48 s.", "r²SCAN relaxation, 2 runs (5 atoms): 11 s (384 k-points, 5 steps) and 13 s (882 k-points, 3 steps) on 4 vCPUs (AMD EPYC).", "r²SCAN single point with band energies (5 atoms, 448 k-points, bands at 228 k-points): 11 s on 4 vCPUs (AMD EPYC).", "r²SCAN single point with density of states (5 atoms, 250 k-points, 2,000-point k-mesh for the density of states): 13 s on 4 vCPUs (AMD EPYC).", "r²SCAN+SOC single point with density of states (5 atoms, 250 k-points, 2,000-point k-mesh for the density of states): 13 s on 16 vCPUs (AMD EPYC).", "Together these used 11 vCPU-minutes."]}}